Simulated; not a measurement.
{"series": "Knocking Ge, kicked with any ligands of its own, off bare Ge(100), with buckled dimers (p(2×2)), along the normal, after a modification (added O)", "what_changes": "the coverage, and with it the site", "about": "These values are gathered from the members' own records, and the series may have further members that aren't given here. A pair of members is compared in the methods that have both. The methods disagree on it if two put it in opposite orders, each by more than any stated margin, and it's otherwise too close to tell if one is within that margin. Signs are counted likewise. A percentage is null where the mean size is within the margin. Agreement between methods doesn't show that they're right.", "quantities": [{"quantity": "the least kick that takes it off, in eV", "methods_and_checks": ["Molecular dynamics in r²SCAN in VASP, on few k-points, with each threshold found to within 3%. Where surfaces are compared, each has one site, chosen for its few bonds to the host, and beside a foreign atom if any is. It needn't be the easiest site. A group's atoms all get the same velocity, and the threshold for a recoil of just one of them could be quite different. A sample was searched again in other functionals. Three thresholds in r²SCAN were checked against electron-beam damage. A threshold's largest part is the energy to free an atom, which was checked by 24 elements' cohesive energies, without zero-point or spin–orbit terms. In r²SCAN those are a mean of 0.36 eV (6%) off, and the differences between elements 0.51 eV (25%), of which 94% have the right sign. The three thresholds meet the marks that were set beforehand, but those differences miss theirs, of 20%, so a comparison between elemental solids is rough."], "members": [{"member": "none: Ge from atom 49, with 3 bonds to Ge", "note": "After a weaker kick it comes back while moving fast sideways, and might then bounce off.", "r²SCAN": 6.54}, {"member": "1 in the cell, or 0.8 per nm²: Ge from atom 65, with 3 bonds to Ge and O", "note": "GeO leaves. After a weaker kick it comes back while moving fast sideways, and might then bounce off.", "r²SCAN": 6.0}, {"member": "2 in the cell, or 1.6 per nm²: Ge from atom 70, with 5 bonds to Ge and O", "note": "GeO leaves.", "r²SCAN": 5.84}, {"member": "4 in the cell, or 3.1 per nm²: Ge from atom 66, with 4 bonds to Ge and O", "note": "GeO leaves. Its own record lists doubts.", "r²SCAN": 4.21}, {"member": "8 in the cell, or 6.3 per nm²: Ge from atom 63, with 2 bonds to O", "r²SCAN": 12.1}, {"member": "16 in the cell, or 12.5 per nm²: Ge from atom 66, with 2 bonds to O", "r²SCAN": 10.9}, {"member": "24 in the cell, or 18.8 per nm²: Ge from atom 50, with 4 bonds to O", "note": "GeO leaves.", "r²SCAN": 13.5}]}, {"quantity": "the frozen removal energy, in eV", "methods_and_checks": ["In VASP, on few k-points. The energy to take the kicked atoms far away with every atom frozen, theirs and the slab's, as single points on the r²SCAN structure. The slab and the free atoms are each neutral, and each the lowest that a few starting spins led to. The other methods start from r²SCAN's electronic states, and only rVV10 has long-range dispersion. Nothing relaxes, so it's more than a desorption energy. It can't be measured."], "members": [{"member": "none: Ge from atom 49, with 3 bonds to Ge", "r²SCAN": 5.15, "r²SCAN+rVV10": 5.29, "PBEsol": 5.23, "RPBE": 4.39, "HSE06": 5.24}, {"member": "1 in the cell, or 0.8 per nm²: Ge from atom 65, with 3 bonds to Ge and O", "r²SCAN": 5.76, "r²SCAN+rVV10": 5.91, "PBEsol": 5.79, "RPBE": 4.83, "HSE06": 5.91}, {"member": "2 in the cell, or 1.6 per nm²: Ge from atom 70, with 5 bonds to Ge and O", "r²SCAN": 7.84, "r²SCAN+rVV10": 8.02, "PBEsol": 7.86, "RPBE": 6.43, "HSE06": 7.98}, {"member": "4 in the cell, or 3.1 per nm²: Ge from atom 66, with 4 bonds to Ge and O", "note": "Its own record lists doubts.", "r²SCAN": 7.3, "r²SCAN+rVV10": 7.46, "PBEsol": 7.34, "RPBE": 6.18, "HSE06": 7.53}, {"member": "8 in the cell, or 6.3 per nm²: Ge from atom 63, with 2 bonds to O", "r²SCAN": 8.37, "r²SCAN+rVV10": 8.48, "PBEsol": 8.51, "RPBE": 7.5, "HSE06": 8.34}, {"member": "16 in the cell, or 12.5 per nm²: Ge from atom 66, with 2 bonds to O", "r²SCAN": 8.7, "r²SCAN+rVV10": 8.8, "PBEsol": 8.71, "RPBE": 7.71, "HSE06": 8.8}, {"member": "24 in the cell, or 18.8 per nm²: Ge from atom 50, with 4 bonds to O", "r²SCAN": 15.1, "r²SCAN+rVV10": 15.26, "PBEsol": 15.31, "RPBE": 13.34, "HSE06": 15.13}], "agreement": {"margin": 0.1, "all methods": {"on_each_member's_sign": {"agree": 7, "disagree": 0}, "on_each_pair's_order": {"agree": 21, "disagree": 0}}, "r²SCAN+rVV10 against r²SCAN": {"on_each_member's_sign": {"agree": 7, "disagree": 0}, "on_each_pair's_order": {"agree": 21, "disagree": 0}, "mean_difference": 0.143, "mean_absolute_difference_as_percent_of_the_mean_size": 1.7, "mean_absolute_difference_in_changes_between_members_as_percent_of_their_mean_size": 1.0}, "PBEsol against r²SCAN": {"on_each_member's_sign": {"agree": 7, "disagree": 0}, "on_each_pair's_order": {"agree": 21, "disagree": 0}, "mean_difference": 0.0757, "mean_absolute_difference_as_percent_of_the_mean_size": 0.9, "mean_absolute_difference_in_changes_between_members_as_percent_of_their_mean_size": 2.4}, "RPBE against r²SCAN": {"on_each_member's_sign": {"agree": 7, "disagree": 0}, "on_each_pair's_order": {"agree": 21, "disagree": 0}, "mean_difference": -1.12, "mean_absolute_difference_as_percent_of_the_mean_size": 13.5, "mean_absolute_difference_in_changes_between_members_as_percent_of_their_mean_size": 11.6}, "HSE06 against r²SCAN": {"on_each_member's_sign": {"agree": 7, "disagree": 0}, "on_each_pair's_order": {"agree": 21, "disagree": 0}, "mean_difference": 0.101, "mean_absolute_difference_as_percent_of_the_mean_size": 1.3, "mean_absolute_difference_in_changes_between_members_as_percent_of_their_mean_size": 2.9}}}]}